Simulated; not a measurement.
{"formula": "Sc2Nb2C3", "space_group": "C2/m", "property": "optical response and colour of a metal", "method": {"name": "r²SCAN", "program": "dft", "known_error": "In our tests on 21 metals, its reflectance near 633 nm missed the measured one by 4 percentage points in the median, but by 19 to 28 in copper, TiN and AuAl₂, and in an earlier test by 38 in VN."}, "notes": ["The spectrum is that of independent particles, without local fields or spin–orbit coupling. The free electrons' damping isn't calculated, but taken as 0.1 eV. The transitions between bands are smeared by 0.1 eV, and their lifetimes, which would smooth peaks and dips, are left out.", "A reflectance is a flat surface's at normal incidence, and the colour is that of its mirror reflection in daylight. They and ε are means over polarisations. The film is free-standing and has that mean ε, and the sunlight is AM1.5G. The sphere is far smaller than the wavelength, and a value for a range is a mean over photon energy.", "The lowest plasmon is taken as the first energy at which ε₁ rises through zero with an ε₂ under 2, or under 5 if that zero is sharp. The strongest peak of energy loss can lie far higher. Over 8 eV ε₁ often grazes zero, so the plasmon can be many eV wide, and another zero could have counted. Its energy hasn't been tested against measurement."], "structure": {"cell": {"a": 10.829, "b": 3.272, "c": 5.554, "beta": 103.31}, "sites": [["Sc", "4i", 0.3809, 0, 0.1358], ["Nb", "4i", 0.1397, 0, 0.3481], ["C", "2a", 0, 0, 0], ["C", "4i", 0.2531, 0, 0.7382]], "relaxed_in": "r²SCAN", "starting_structure": "a calculated one, made by putting other elements into a structure from the Materials Project or the Crystallography Open Database and relaxing it with the learned potential PET-OMat"}, "values": {"unscreened_plasma_energy_of_free_electrons_eV": 3.44, "least_unscreened_plasma_energy_over_polarisations_eV": 2.51, "polarisation_of_plasmon_and_onset": "in the direction in which the crystal conducts best", "lowest_plasmon_eV": 18.28, "interband_onset_eV": null, "reflectance_percent": {"450 nm": 39, "550 nm": 39, "633 nm": 43, "650 nm": 44}, "permittivity_at_633_nm": {"ε1": 4.1, "ε2": 14}, "interband_ε2": {"0.5 eV": 24, "0.75 eV": 29, "1 eV": 25, "1.25 eV": 20, "1.5 eV": 17, "2 eV": 13, "3 eV": 13, "5 eV": 9.7}, "colour_CIELAB": {"L*": 70, "a*": 3, "b*": 0, "C*": 3}, "sunlight_absorbed_by_an_opaque_piece_percent": 52, "daylight_through_a_10_nm_film_percent": 34, "width_of_hyperbolic_range_eV": 0.0, "absorption_of_a_small_sphere_in_water_um2_per_um3": {"400 to 700 nm": 15, "700 to 1350 nm": 7.1}, "mean_interband_ε2_from_800_to_2500_nm": 24}, "ground_state": {"method": "r²SCAN", "program": "dft", "energy_above_hull_meV_per_atom": 65, "magnetic_order": "none"}, "notes_on_the_results": {"notes": ["The free electrons' plasma energy is 3.44 eV (4.0 along b, 3.7 nearly perpendicular to the bc plane and 2.5 at 5° from c). The plasmon is given for light polarised in the direction in which the crystal conducts best. That polarisation's ε₁ first rises through zero at 1.63 eV, but with an ε₂ of 15 that is too damped to count as a plasmon. The lowest zero that is sharp, or has little loss, is the plasmon at 18.28 eV.", "Up to 8 eV, the mean ε₂ of the transitions between bands has a local peak of 29 at 0.7 eV. For light polarised in the direction in which the crystal conducts best, the ε₂ of the transitions between bands is already over 1 at 0.3 eV, the lowest energy that is looked at, so no onset is given. A clear window, in which it stays under 1 just above the plasmon, is looked for only where the plasmon lies under 5 eV.", "At 633 nm, depending on the polarisation, the reflectance runs from 37 to 47%, a contrast of 10 points.", "The absorption of a small sphere of it in water has no strong, clear peak between 0.5 and 5 eV, but rises to 44 μm² per μm³ by 5 eV. The sphere's plasmon needs ε₁ near −3.5 and a small ε₂.", "From 5.08 eV to 7.04 eV, ε₁ is negative for one polarisation and positive for another, and that is the widest of several such stretches. But to count as hyperbolic it has to be larger in size than ε₂ in both, and no such range is 0.05 eV wide. Within that stretch it comes nearest at 6.20 eV, where ε is −1.6 + 6.9i along b and 1.1 + 7.6i at 34° from c.", "The remaining notes are on the crystal's structure and ground state.", "Another structure of this formula, one built by analogy with a form of Nb₂V₂C₃, in space group C2/m too but with its atoms arranged differently, lies 62 meV per atom below the crystal."]}, "run_times": {"this_property": ["r²SCAN single point with independent-particle optics (7 atoms, 640 k-points, 51 empty bands, k·p interpolation between the k-points): 13 min on 4 vCPUs (AMD EPYC)."]}}